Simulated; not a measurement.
{"formula": "Ag2TiSnS4", "space_group": "Pmn2_1", "property": "band gap", "method": {"name": "HSE06, without phonons or spin–orbit coupling, but for the values that name the coupling", "program": "dft", "known_error": "In our tests on nine compounds of Cu with an early transition metal, HSE06 was usually too wide, by 0.3 eV on average, and in two such oxides of Ag it was within 0.25."}, "notes": ["The change that spin–orbit coupling makes to the gap is from HSE06 made self-consistent with it.", "Coordinates of k are in the reciprocal axes of the conventional cell."], "structure": {"cell": {"a": 9.053, "b": 6.612, "c": 6.393}, "sites": [["Ag", "4b", 0.2527, 0.1995, 0], ["Ti", "2a", 0, 0.6622, 0.0112], ["Sn", "2a", 0, 0.2623, 0.4764], ["S", "2a", 0, 0.3382, 0.8866], ["S", "2a", 0, 0.6463, 0.3752], ["S", "4b", 0.2017, 0.8254, 0.8952]], "relaxed_in": "r²SCAN", "starting_structure": "a calculated one from the Alexandria database"}, "values": {"band_gap_eV": 1.85, "gap_type": "indirect, but nearly direct", "valence_top_at": "zone-boundary point k = (0.5, 0.5, 0.5)", "conduction_bottom_at": "zone-boundary point k = (0.5, 0, 0.5)", "least_direct_gap_eV": 1.88, "least_direct_gap_at": "zone-boundary point k = (0.5, 0.5, 0.5)", "band_gap_with_spin_orbit_eV": 1.8, "least_direct_gap_with_spin_orbit_eV": 1.83}, "ground_state": {"method": "r²SCAN", "program": "dft", "energy_above_hull_meV_per_atom": 68, "band_gap_eV": 1.34, "band_gap_with_spin_orbit_eV": 1.3, "magnetic_order": "none"}, "run_times": {"this_property": ["HSE06 single point with band energies, 2 runs (16 atoms): 15 s (12 k-points, bands at 2 k-points) and 37 s (54 k-points, bands at 6 k-points) on 16 vCPUs (AMD EPYC).", "HSE06+SOC single point with band energies (16 atoms, 12 k-points, bands at 2 k-points): 56 s on 32 vCPUs (AMD EPYC).", "Together these used 44 vCPU-minutes."]}}